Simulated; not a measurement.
{"series": "The ions of MH(acac), in the gas", "what_changes": "the central atom, M", "about": "These values are gathered from the members' own records, and the series may have further members that aren't given here. A pair of members is compared in the methods that have both. The methods disagree on it if two put it in opposite orders, each by more than any stated margin, and it's otherwise too close to tell if one is within that margin. Signs are counted likewise. A percentage is null where the mean size is within the margin. Agreement between methods doesn't show that they're right.", "quantities": [{"quantity": "the vertical ionisation energy, in eV", "methods_and_checks": ["Single points in PySCF, in a triple-zeta basis with diffuse functions (quadruple zeta for CCSD(T)), on ωB97X-D3(BJ) structures, with a shared spin–orbit shift and, unless the value is vertical, zero-point energy. A member may never have been made. The check that follows covers only the members that are marked as within it. On 24 measured vertical ionisation energies of transition metals' compounds (d⁰ and d¹⁰ halides and oxides, metallocenes and two carbonyls), ωB97M-V is off by a mean of 0.22 eV (2.3%), which passes the limit of 5% that was set beforehand, as do its trends."], "members": [{"member": "NiH(acac)", "note": "In ωB97M-V, NiH(acac)⁺ at the neutral's structure is a mixture of spins (⟨S²⟩ is 1.67, against 0.75 for a pure doublet), and no energy is corrected for that.", "ωB97M-V": 8.81, "PBE0-D3(BJ)": 8.63, "r²SCAN-D4": 8.42, "B2GP-PLYP-D3(BJ)": 8.91}, {"member": "PdH(acac)", "ωB97M-V": 8.46, "PBE0-D3(BJ)": 8.39, "r²SCAN-D4": 8.28, "B2GP-PLYP-D3(BJ)": 8.57}, {"member": "CuH(acac)", "ωB97M-V": 8.8, "PBE0-D3(BJ)": 8.77, "r²SCAN-D4": 8.67, "B2GP-PLYP-D3(BJ)": 8.91}], "agreement": {"margin": 0.05, "all methods": {"on_each_member's_sign": {"agree": 3, "disagree": 0}, "on_each_pair's_order": {"agree": 2, "disagree": 0, "too_close_to_tell": 1}}, "PBE0-D3(BJ) against ωB97M-V": {"on_each_member's_sign": {"agree": 3, "disagree": 0}, "on_each_pair's_order": {"agree": 2, "disagree": 0, "too_close_to_tell": 1}, "mean_difference": -0.0933, "mean_absolute_difference_as_percent_of_the_mean_size": 1.1, "mean_absolute_difference_in_changes_between_members_as_percent_of_their_mean_size": 42.9}, "r²SCAN-D4 against ωB97M-V": {"on_each_member's_sign": {"agree": 3, "disagree": 0}, "on_each_pair's_order": {"agree": 2, "disagree": 0, "too_close_to_tell": 1}, "mean_difference": -0.233, "mean_absolute_difference_as_percent_of_the_mean_size": 2.7, "mean_absolute_difference_in_changes_between_members_as_percent_of_their_mean_size": 74.3}, "B2GP-PLYP-D3(BJ) against ωB97M-V": {"on_each_member's_sign": {"agree": 3, "disagree": 0}, "on_each_pair's_order": {"agree": 2, "disagree": 0, "too_close_to_tell": 1}, "mean_difference": 0.107, "mean_absolute_difference_as_percent_of_the_mean_size": 1.2, "mean_absolute_difference_in_changes_between_members_as_percent_of_their_mean_size": 2.9}}}, {"quantity": "the adiabatic ionisation energy, in eV", "methods_and_checks": ["Single points in PySCF, in a triple-zeta basis with diffuse functions (quadruple zeta for CCSD(T)), on ωB97X-D3(BJ) structures, with a shared spin–orbit shift and, unless the value is vertical, zero-point energy. A member may never have been made. Each ion has the lowest form that any start reached. Other isomers weren't searched for, and may lie lower. The check that follows covers only the members that are marked as within it. On 23 measured adiabatic ionisation energies of transition metals' compounds (small oxides, carbonyls, Cp compounds and three monofluorides), ωB97M-V is off by a mean of 0.22 eV (2.9%), which passes the limit of 5% that was set beforehand, as do its trends."], "members": [{"member": "NiH(acac)", "note": "In the reference determinant of B2GP-PLYP-D3(BJ), NiH(acac)⁺ is a mixture of spins (⟨S²⟩ is 1.31, against 0.75 for a pure doublet), which makes B2GP-PLYP-D3(BJ) less sure.", "ωB97M-V": 8.37, "PBE0-D3(BJ)": 8.25, "r²SCAN-D4": 7.91, "B2GP-PLYP-D3(BJ)": 8.55}, {"member": "PdH(acac)", "note": "PdH(acac)⁺ has 1 stretched or broken Pd–H bond (2.93 Å) and 1 new O–H contact at a bonding distance (0.97 Å). So this value isn't comparable with an intact ion's.", "ωB97M-V": 6.46, "PBE0-D3(BJ)": 6.6, "r²SCAN-D4": 7.01, "B2GP-PLYP-D3(BJ)": 6.66}, {"member": "CuH(acac)", "note": "CuH(acac)⁺ has 1 stretched or broken Cu–H bond (2.80 Å) and 1 new O–H contact at a bonding distance (0.97 Å). So this value isn't comparable with an intact ion's.", "ωB97M-V": 6.3, "PBE0-D3(BJ)": 6.47, "r²SCAN-D4": 6.99, "B2GP-PLYP-D3(BJ)": 5.76}], "agreement": {"margin": 0.05, "all methods": {"on_each_member's_sign": {"agree": 3, "disagree": 0}, "on_each_pair's_order": {"agree": 2, "disagree": 0, "too_close_to_tell": 1}}, "PBE0-D3(BJ) against ωB97M-V": {"on_each_member's_sign": {"agree": 3, "disagree": 0}, "on_each_pair's_order": {"agree": 3, "disagree": 0}, "mean_difference": 0.0633, "mean_absolute_difference_as_percent_of_the_mean_size": 2.0, "mean_absolute_difference_in_changes_between_members_as_percent_of_their_mean_size": 14.0}, "r²SCAN-D4 against ωB97M-V": {"on_each_member's_sign": {"agree": 3, "disagree": 0}, "on_each_pair's_order": {"agree": 2, "disagree": 0, "too_close_to_tell": 1}, "mean_difference": 0.26, "mean_absolute_difference_as_percent_of_the_mean_size": 8.0, "mean_absolute_difference_in_changes_between_members_as_percent_of_their_mean_size": 55.6}, "B2GP-PLYP-D3(BJ) against ωB97M-V": {"on_each_member's_sign": {"agree": 3, "disagree": 0}, "on_each_pair's_order": {"agree": 3, "disagree": 0}, "mean_difference": -0.0533, "mean_absolute_difference_as_percent_of_the_mean_size": 4.4, "mean_absolute_difference_in_changes_between_members_as_percent_of_their_mean_size": 35.7}}}, {"quantity": "the adiabatic electron affinity, in eV", "methods_and_checks": ["Single points in PySCF, in a triple-zeta basis with diffuse functions (quadruple zeta for CCSD(T)), on ωB97X-D3(BJ) structures, with a shared spin–orbit shift and, unless the value is vertical, zero-point energy. A member may never have been made. Each ion has the lowest form that any start reached. Other isomers weren't searched for, and may lie lower. The check that follows covers only the members that are marked as within it. On 36 measured adiabatic electron affinities of transition metals' compounds (mostly oxides and carbonyls, with only two halides), ωB97M-V is off by a mean of 0.20 eV (9.8%), which passes the limit of 12% that was set beforehand, as do its trends."], "members": [{"member": "NiH(acac)", "ωB97M-V": 1.25, "PBE0-D3(BJ)": 1.17, "r²SCAN-D4": 1.18, "B2GP-PLYP-D3(BJ)": 1.74}, {"member": "PdH(acac)", "ωB97M-V": 1.71, "PBE0-D3(BJ)": 1.63, "r²SCAN-D4": 1.6, "B2GP-PLYP-D3(BJ)": 1.62}, {"member": "CuH(acac)", "note": "The double hybrid lies 0.60 eV outside the other functionals' range for this value. Either side may be wrong, as where one determinant describes a species badly.", "ωB97M-V": 1.95, "PBE0-D3(BJ)": 1.79, "r²SCAN-D4": 1.74, "B2GP-PLYP-D3(BJ)": 2.55}], "agreement": {"margin": 0.05, "all methods": {"on_each_member's_sign": {"agree": 3, "disagree": 0}, "on_each_pair's_order": {"agree": 2, "disagree": 1}}, "PBE0-D3(BJ) against ωB97M-V": {"on_each_member's_sign": {"agree": 3, "disagree": 0}, "on_each_pair's_order": {"agree": 3, "disagree": 0}, "mean_difference": -0.107, "mean_absolute_difference_as_percent_of_the_mean_size": 6.5, "mean_absolute_difference_in_changes_between_members_as_percent_of_their_mean_size": 11.4}, "r²SCAN-D4 against ωB97M-V": {"on_each_member's_sign": {"agree": 3, "disagree": 0}, "on_each_pair's_order": {"agree": 3, "disagree": 0}, "mean_difference": -0.13, "mean_absolute_difference_as_percent_of_the_mean_size": 7.9, "mean_absolute_difference_in_changes_between_members_as_percent_of_their_mean_size": 20.0}, "B2GP-PLYP-D3(BJ) against ωB97M-V": {"on_each_member's_sign": {"agree": 3, "disagree": 0}, "on_each_pair's_order": {"agree": 2, "disagree": 1}, "mean_difference": 0.333, "mean_absolute_difference_as_percent_of_the_mean_size": 24.0, "mean_absolute_difference_in_changes_between_members_as_percent_of_their_mean_size": 98.6}}}, {"quantity": "the peak of the total cross section for ionisation by electrons, in Å²", "methods_and_checks": ["The binary-encounter-Bethe (BEB) model, on PySCF's Hartree–Fock orbitals with its threshold moved to DFT's ionisation energy, or on G₀W₀'s levels from ωB97X-D3(BJ). Both have core potentials beyond Ne. On 1 measured peak cross section of a transition metal's compound, BEB on Hartree–Fock's levels is off by 0.30 Å² (2.0%), but that is too few to judge."], "members": [{"member": "NiH(acac)", "BEB on Hartree–Fock's levels": 16.0, "BEB on G₀W₀'s levels": 18.7}, {"member": "PdH(acac)", "BEB on Hartree–Fock's levels": 19.0, "BEB on G₀W₀'s levels": 22.9}, {"member": "CuH(acac)", "BEB on Hartree–Fock's levels": 16.0, "BEB on G₀W₀'s levels": 18.4}], "agreement": {"BEB on G₀W₀'s levels against BEB on Hartree–Fock's levels": {"on_each_member's_sign": {"agree": 3, "disagree": 0}, "on_each_pair's_order": {"agree": 2, "disagree": 0, "too_close_to_tell": 1}, "mean_difference": 3.0, "mean_absolute_difference_as_percent_of_the_mean_size": 17.6, "mean_absolute_difference_in_changes_between_members_as_percent_of_their_mean_size": 50.0}}}, {"quantity": "the mean static electronic polarisability, in Å³", "methods_and_checks": ["ωB97M-V without its VV10 term, in PySCF, with all electrons in x2c-TZVPPall and diffuse functions. The polarisability is the electronic part alone, from the dipole in small static fields. The check that follows covers only the members that are marked as within it. On 16 measured polarisabilities (of hydrides, halides, three metallocenes and OsO4), ωB97M-V is off by a mean of 0.31 Å³ (3.6%), which passes the limit of 6% that was set beforehand, as do its trends."], "members": [{"member": "NiH(acac)", "ωB97M-V": 14.8}, {"member": "PdH(acac)", "ωB97M-V": 15.9}, {"member": "CuH(acac)", "ωB97M-V": 15.1}]}]}